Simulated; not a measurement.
{"formula": "C6H10F6N2Si", "space_group": "P2/c", "property": "electric field gradients and quadrupole couplings", "method": {"name": "r²SCAN+rVV10", "program": "dft", "known_error": "In our tests on 74 crystals, 83 quadrupole couplings of various elements lay typically 10% from the measured ones, and within 25% four times in five, though small ones can be far off."}, "notes": ["The gradients are for atoms at rest. Vzz is the tensor's principal value of largest size. A coupling is the size of eQVzz/h, for the isotope's tabulated quadrupole moment Q (Stone, IAEA, INDC(NDS)-0833, 2021). A site's number counts its element's sites in the structure's order.", "Our tests had no ²H, and no ¹⁴N in a molecule. Where water or a CH₃, NH₃ or NH₄ group turns, a measured coupling is an average, and can be far smaller.", "The remaining notes are on the crystal's structure and ground state.", "In a crystal of molecules, the gap in r²SCAN+rVV10 was typically 35 to 45% narrower than by G₀W₀ in our tests."], "structure": {"cell": {"a": 5.456, "b": 11.012, "c": 9.225, "beta": 125.67}, "sites": [["N", "4g", 0.2011, 0.1621, 0.4454], ["H", "4g", 0.0424, 0.1303, 0.4643], ["H", "4g", 0.1666, 0.4219, 0.9143], ["H", "4g", 0.2482, 0.0943, 0.3873], ["H", "4g", 0.3373, 0.3817, 0.5793], ["H", "4g", 0.3968, 0.1796, 0.5695], ["Si", "2e", 0, 0.8639, 0.25], ["C", "4g", 0.0941, 0.4928, 0.3426], ["C", "4g", 0.0966, 0.2745, 0.3427], ["C", "4g", 0.1897, 0.3836, 0.435], ["F", "4g", 0.2044, 0.1344, 0.9759], ["F", "4g", 0.2296, 0.0261, 0.7602], ["F", "4g", 0.2322, 0.2423, 0.7598]], "relaxed_in": "r²SCAN+rVV10", "starting_structure": "a measured one from the Crystallography Open Database"}, "values": {"sites": {"N": {"Vzz_1e21_V_per_m2": 3.05, "asymmetry": 0.04, "Vzz_axis": "towards a neighbouring C", "isotope": "14N", "quadrupole_coupling_size_MHz": 1.51, "highest_NQR_line_MHz": 1.15}, "H1": {"Vzz_1e21_V_per_m2": 2.57, "asymmetry": 0.05, "isotope": "2H", "quadrupole_coupling_size_MHz": 0.178, "highest_NQR_line_MHz": 0.135}, "H2": {"Vzz_1e21_V_per_m2": 2.87, "asymmetry": 0.04, "isotope": "2H", "quadrupole_coupling_size_MHz": 0.198, "highest_NQR_line_MHz": 0.151}, "H3": {"Vzz_1e21_V_per_m2": 2.59, "asymmetry": 0.06, "isotope": "2H", "quadrupole_coupling_size_MHz": 0.179, "highest_NQR_line_MHz": 0.137}, "H4": {"Vzz_1e21_V_per_m2": 2.86, "asymmetry": 0.08, "isotope": "2H", "quadrupole_coupling_size_MHz": 0.198, "highest_NQR_line_MHz": 0.152}, "H5": {"Vzz_1e21_V_per_m2": 2.79, "asymmetry": 0.05, "isotope": "2H", "quadrupole_coupling_size_MHz": 0.193, "highest_NQR_line_MHz": 0.147}, "Si": {"Vzz_1e21_V_per_m2": 0.126, "asymmetry": 0.17}, "C1": {"Vzz_1e21_V_per_m2": 3.28, "asymmetry": 0.09}, "C2": {"Vzz_1e21_V_per_m2": -2.77, "asymmetry": 0.73}, "C3": {"Vzz_1e21_V_per_m2": 2.82, "asymmetry": 0.32}, "F1": {"Vzz_1e21_V_per_m2": 10.9, "asymmetry": 0.25}, "F2": {"Vzz_1e21_V_per_m2": 10.6, "asymmetry": 0.19}, "F3": {"Vzz_1e21_V_per_m2": 11.0, "asymmetry": 0.18}}}, "ground_state": {"method": "r²SCAN+rVV10", "program": "dft", "energy_above_hull_meV_per_atom": 125, "magnetic_order": "none"}, "notes_on_the_results": {"notes": ["Among the atoms of N, Vzz lies along 2 different directions.", "By Löwdin's projections, N's p orbital along the axis of Vzz holds 1.25 electrons, and the two across it 1.42 each on average. These counts move charge from anions to cations, so they compare only between sites with like neighbours, and to about 0.03 electron. In our tests an imbalance of under 0.2 electron followed the gradient poorly."]}, "run_times": {"this_property": ["r²SCAN+rVV10 single point with electric field gradients (50 atoms, 96 k-points): 18 s on 16 vCPUs (AMD EPYC).", "r²SCAN+rVV10 single point (50 atoms, 96 k-points): 25 s on 16 vCPUs (AMD EPYC).", "Together these used 11 vCPU-minutes."]}}